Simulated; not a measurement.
{"formula": "Y3IrPd2Al3", "space_group": "P-62m", "property": "electric field gradients and quadrupole couplings", "method": {"name": "r²SCAN", "program": "our DFT code", "known_error": "These runs use's own PAW data, which differ from the ground state's."}, "notes": ["The gradients are for atoms at rest. Vzz is the tensor's principal value of largest size. A coupling is the size of eQVzz/h, for the isotope's tabulated quadrupole moment Q (Stone, IAEA, INDC(NDS)-0833, 2021).", "Spin–orbit coupling is left out, which can move the gradients at and beside Ir. In our tests it moved some heavy elements' by next to nothing, and Bi's in Bi₂Se₃ by over half."], "caution": "Some of these results are doubtful; see the notes after them.", "structure": {"cell": {"a": 7.024, "c": 4.146}, "sites": [["Y", "3f", 0.412, 0, 0], ["Ir", "1a", 0, 0, 0], ["Pd", "2d", "1/3", "2/3", 0.5], ["Al", "3g", 0.7707, 0, 0.5]], "relaxed_in": "r²SCAN", "starting_structure": "a calculated one from the Open Quantum Materials Database"}, "values": {"sites": {"Y": {"Vzz_1e21_V_per_m2": 3.54, "asymmetry": 0.23}, "Ir": {"Vzz_1e21_V_per_m2": -21.4, "asymmetry": 0.0, "Vzz_axis": "along c", "isotope": "191Ir", "quadrupole_coupling_size_MHz": 422, "highest_NQR_line_MHz": 211}, "Pd": {"Vzz_1e21_V_per_m2": 10.9, "asymmetry": 0.0, "isotope": "105Pd", "quadrupole_coupling_size_MHz": 174, "highest_NQR_line_MHz": 52.3}, "Al": {"Vzz_1e21_V_per_m2": -2.18, "asymmetry": 0.94, "isotope": "27Al", "quadrupole_coupling_size_MHz": 7.73, "highest_NQR_line_MHz": 2.07}}}, "ground_state": {"method": "r²SCAN", "program": "our DFT code", "energy_above_hull_meV_per_atom": 8, "magnetic_order": "none"}, "notes_on_the_results": {"notes": ["By Löwdin's projections in our DFT code, Ir's d orbitals hold 8.12 electrons, and dxy + dx²−y² − (dxz + dyz)/2 − dz² is +0.06, with z along the axis of Vzz. These counts move charge from anions to cations, so they compare only between sites with like neighbours, and to about 0.03 electron. A positive imbalance makes Vzz more positive, but uneven p orbitals, which aren't counted, often outweigh it.", "The gradient at Pd is what is left of large parts that cancel. In our repeats of gradients over 0.3 × 10²¹ V/m² that passed our other checks, our DFT code's and VASP's sizes differed by over a quarter at 3 of 36 sites of Pd.", "The gradient at Ir is less sure than the known error says.", "At Y, Pd and Al, a coarser mesh of k-points may change the gradient by up to a quarter, or by 0.04 × 10²¹ V/m² where it is small.", "Where the asymmetry is near 1, Vzz's sign and axis say little."]}, "run_times": {"this_property": ["Our DFT code, r²SCAN single point with electric field gradients (9 atoms, 2,880 k-points): 1.9 min on 4 vCPUs (Intel Xeon).", "Our DFT code, r²SCAN single point with electric field gradients on a coarser k-mesh as a check (9 atoms, 1,215 k-points): 63 s on 4 vCPUs (Intel Xeon).", "Our DFT code, r²SCAN single point (9 atoms, 588 k-points): 21 s on 4 vCPUs (AMD EPYC).", "Together these used 13 vCPU-minutes."]}}